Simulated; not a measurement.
{"formula": "Au6ZnSn", "space_group": "C2/m", "property": "optical response and colour of a metal", "method": {"name": "r²SCAN", "program": "dft", "known_error": "In our tests on 21 metals, its reflectance near 633 nm missed the measured one by 4 percentage points in the median, but by 19 to 28 in copper, TiN and AuAl₂, and in an earlier test by 38 in VN."}, "notes": ["The spectrum is that of independent particles, without local fields or spin–orbit coupling. The free electrons' damping isn't calculated, but taken as 0.1 eV. The transitions between bands are smeared by 0.1 eV, and their lifetimes, which would smooth peaks and dips, are left out.", "A reflectance is a flat surface's at normal incidence, and the colour is that of its mirror reflection in daylight. They and ε are means over polarisations. The film is free-standing and has that mean ε, and the sunlight is AM1.5G. The sphere is far smaller than the wavelength, and a value for a range is a mean over photon energy.", "r²SCAN puts the filled d bands of Au too high, so any transitions from them begin too low, in a true metal by some tenths of an eV.", "The lowest plasmon is taken as the first energy at which ε₁ rises through zero with an ε₂ under 2, or under 5 if that zero is sharp."], "values": {"unscreened_plasma_energy_of_free_electrons_eV": 7.23, "least_unscreened_plasma_energy_over_polarisations_eV": 6.72, "polarisation_of_plasmon_and_onset": "in the direction in which the crystal conducts best", "lowest_plasmon_eV": null, "interband_onset_eV": null, "reflectance_percent": {"450 nm": 58, "550 nm": 71, "633 nm": 76, "650 nm": 77}, "permittivity_at_633_nm": {"ε1": -16, "ε2": 13}, "interband_ε2": {"0.5 eV": 87, "0.75 eV": 65, "1 eV": 38, "1.25 eV": 26, "1.5 eV": 18, "2 eV": 12, "3 eV": 8.8, "5 eV": 4.7}, "plasmonic_quality_−ε1/ε2_at_633_nm": 1.3, "colour_CIELAB": {"L*": 87, "a*": 0, "b*": 10, "C*": 10}, "sunlight_absorbed_by_an_opaque_piece_percent": 23, "daylight_through_a_10_nm_film_percent": 31, "width_of_hyperbolic_range_eV": 0.0, "absorption_of_a_small_sphere_in_water_um2_per_um3": {"400 to 700 nm": 20, "700 to 1350 nm": 2.5}, "mean_interband_ε2_from_800_to_2500_nm": 44}, "structure": {"cell": {"a": 7.378, "b": 7.099, "c": 6.59, "beta": 121.7}, "sites": [["Au", "4i", 0.2782, 0, 0.4737], ["Au", "8j", 0.1053, 0.2183, 0.7517], ["Zn", "2a", 0, 0, 0], ["Sn", "2b", 0, 0.5, 0]], "relaxed_in": "r²SCAN", "starting_structure": "a calculated one from the Alexandria database"}, "ground_state": {"method": "r²SCAN", "program": "dft", "energy_above_hull_meV_per_atom": 62, "magnetic_order": "none"}, "notes_on_the_results": {"notes": ["The free electrons' plasma energy is 7.23 eV (7.6 along b, 7.3 along a and 6.7 perpendicular to the ab plane). The plasmon is given for light polarised in the direction in which the crystal conducts best. That polarisation's ε₁ first rises through zero at 8.99 eV, but with an ε₂ of 2.7 that is too damped to count as a plasmon. With such a loss a zero counts only if its width is under a fifth of its energy, and this one's width is more than that energy. That polarisation has no plasmon up to 23 eV.", "For light polarised in the direction in which the crystal conducts best, the ε₂ of the transitions between bands is already over 1 at 0.3 eV, the lowest energy that is looked at, so no onset is given.", "At 633 nm, depending on the polarisation, the reflectance runs from 73 to 78%, a contrast of 5 points.", "The absorption of a small sphere of it in water has no strong, clear peak between 0.5 and 5 eV, but rises to 94 μm² per μm³ by 5 eV. The sphere's plasmon needs ε₁ near −3.5 and a small ε₂."]}, "run_times": {"this_property": ["r²SCAN single point with independent-particle optics (8 atoms, 384 k-points, 192-point k-mesh for the optics, 116 bands, k·p interpolation between the k-points): 2.2 min on 4 vCPUs (AMD EPYC)."]}}